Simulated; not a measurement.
{"formula": "Au8Sn2Bi", "space_group": "C2/m", "property": "orbital make-up of the electronic states", "method": {"name": "r²SCAN, with Löwdin's projections of the states", "program": "our DFT code", "known_error": "In our tests on 61 crystals, our DFT code and VASP agreed within 0.05 eV on a centre and 1 point on a share nine times in ten, but another choice of orbitals often changes a share by 10 to 60% of itself, and typically moves a centre by 0.1 eV, or by 0.3 for an early metal's d and 0.7 for a metal's p."}, "notes": ["Our DFT code projects the states on free atoms' orbitals, made orthogonal by Löwdin's method, and our own script averages over energy, so counts and shares are approximate.", "A shell's centre is the mean energy of the middle 80% of its filled states, over all its element's atoms, and its marks are the means around their 10% and 90% points. Its count includes its share of the bonds, so a formally empty shell has one too.", "Energies are from the Fermi level, and states are counted down to −12 eV, or −17 for Sn 5s, Sn 5p, Bi 6s and Bi 6p. A shell may have gaps between its marks, so its centre is a mean and needn't be a level. Weight in a distant band can pull a mark far out, and the centre too.", "Densities of states are of both spins, and are converged to about 5%, except beside narrow peaks and in dips. Those at the Fermi level are averaged over about 0.1 eV, so beside a steep edge they take in its tail.", "The rest of the states lies in shells that aren't named, such as most elements' outer s, or in no orbital, as between the atoms. Most metals' empty p shells aren't projected on, so their neighbours' counts and shares take in part of that weight.", "These states are calculated without spin–orbit coupling, which would split Au 5d, Bi 6p and Sn 5p."], "caution": "The crystal's structure or ground state is in some doubt; see the notes after the results.", "structure": {"cell": {"a": 14.608, "b": 3.793, "c": 9.332, "beta": 117.42}, "sites": [["Au", "4i", 0.0508, 0, 0.4097], ["Au", "4i", 0.2389, 0, 0.8808], ["Au", "4i", 0.3576, 0, 0.7159], ["Au", "4i", 0.4218, 0, 0.1784], ["Sn", "4i", 0.3093, 0, 0.3711], ["Bi", "2a", 0, 0, 0]], "relaxed_in": "r²SCAN", "starting_structure": "a calculated one from the Alexandria database"}, "values": {"filled_shells": {"Au 5d": {"electrons_per_atom": 9.7, "centre_eV": -4.52, "lower_mark_eV": -6.1, "upper_mark_eV": -2.8}, "Sn 5s": {"electrons_per_atom": 1.7, "centre_eV": -7.29, "lower_mark_eV": -9.8, "upper_mark_eV": -1.5}, "Sn 5p": {"electrons_per_atom": 2.7, "centre_eV": -3.89, "lower_mark_eV": -7.1, "upper_mark_eV": -0.6}, "Bi 6s": {"electrons_per_atom": 2.0, "centre_eV": -11.11, "lower_mark_eV": -12.2, "upper_mark_eV": -4.5}, "Bi 6p": {"electrons_per_atom": 3.2, "centre_eV": -3.39, "lower_mark_eV": -6.6, "upper_mark_eV": -0.4}}, "states_at_the_fermi_level_per_eV_per_atom": 0.37, "mean_states_per_eV_per_atom_in_ranges_from_the_fermi_level": {"−1.5 to 0 eV": 0.35, "−0.3 to 0 eV": 0.33, "0 to 0.3 eV": 0.38, "0 to 1.5 eV": 0.35}, "shares_at_the_fermi_level_percent": {"Bi 6p": 22, "Sn 5p": 20, "Au 5d": 19, "Sn 5s": 6, "Bi 6s": 1, "the rest": 32}, "states_at_the_fermi_level_per_eV_per_atom_of_its_element": {"Au 5d": 0.097, "Sn 5s": 0.12, "Sn 5p": 0.42, "Bi 6s": 0.023, "Bi 6p": 0.91}}, "ground_state": {"method": "r²SCAN", "program": "our DFT code", "energy_above_hull_meV_per_atom": 69, "magnetic_order": "none"}, "notes_on_the_results": {"notes": ["Within 1.5 eV of the Fermi level the density of states, per eV and atom and averaged over about 0.1 eV, is highest (0.39) at the lower end of that range. Within 1.5 eV of the Fermi level it is lowest (0.31) at +0.75 eV.", "The remaining notes are on the crystal's structure and ground state.", "Started from a learned potential's guess instead, DFT relaxes the crystal into another form, with space group C2/m and 21.07 Å³ per atom, which is 6 meV per atom lower, and which the energy above the hull doesn't count."]}, "run_times": {"this_property": ["Our DFT code, r²SCAN single point with density of states (11 atoms, 10×10×10 k-mesh, 19×19×19 k-mesh for the density of states): 6.3 min on 16 vCPUs (Intel Xeon)."]}}